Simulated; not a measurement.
{"formula": "La7VO7Se5", "space_group": "Cmcm", "property": "band gap", "method": {"name": "HSE06, without phonons or spin–orbit coupling", "program": "dft", "known_error": "In our tests on seven magnetic oxides of Ti or V, HSE06's gap was 0.9 to 2.2 eV wider than the measured one."}, "notes": ["The least direct gap is taken within one spin.", "HSE06 can hold up moments and open a false gap in a compound that is really a metal, as many with one d electron or a mixed valence are.", "Coordinates of k are in the reciprocal axes of the conventional cell.", "The remaining notes are on the crystal's structure and ground state.", "r²SCAN can choose the wrong magnetic order, or give one to a crystal that really has none."], "caution": "The crystal's structure or ground state is in some doubt; see the notes after the results.", "values": {"band_gap_eV": 2.18, "gap_type": "indirect", "valence_top_at": "Γ", "conduction_bottom_at": "zone-boundary point k = (0.5, 0.5, 0)", "least_direct_gap_eV": 2.35, "least_direct_gap_at": "Γ"}, "structure": {"cell": {"a": 3.998, "b": 12.922, "c": 32.334}, "sites": [["La", "4c", 0, 0.0589, 0.25], ["La", "8f", 0, 0.0369, 0.114], ["La", "8f", 0, 0.3234, 0.0629], ["La", "8f", 0, 0.3677, 0.187], ["V", "4a", 0, 0, 0], ["O", "4c", 0, 0.4672, 0.25], ["O", "8f", 0, 0.0231, 0.6831], ["O", "8f", 0, 0.0802, 0.5514], ["O", "8f", 0, 0.4423, 0.1174], ["Se", "4c", 0, 0.7485, 0.25], ["Se", "8f", 0, 0.2741, 0.6318], ["Se", "8f", 0, 0.38, 0.5297]], "relaxed_in": "r²SCAN", "starting_structure": "a calculated one from the Open Quantum Materials Database"}, "ground_state": {"method": "r²SCAN", "program": "dft", "energy_above_hull_meV_per_atom": 0, "band_gap_eV": 0.81, "magnetic_order": "ferromagnetic", "kind_of_order_is_decided_in_this_method": false}, "notes_on_the_results": {"notes": ["Both edges belong to the majority spin.", "The remaining notes are on the crystal's structure and ground state.", "The magnetic order is undecided, since the lowest states are too close to rank with confidence.", "A distortion to a lower symmetry shifts atoms by up to 0.04 Å, which is averaged out in the structure that is given."]}, "run_times": {"this_property": ["HSE06 single point with band energies (40 atoms, 12 k-points, bands at 10 k-points, spin-polarised): 3.9 min on 32 vCPUs (AMD EPYC)."]}}